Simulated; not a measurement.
{"formula": "Ag3Zn2Al", "space_group": "P4/mmm", "property": "optical response and colour of a metal", "method": {"name": "r²SCAN", "program": "dft", "known_error": "In our tests on 21 metals, its reflectance near 633 nm missed the measured one by 4 percentage points in the median, but by 19 to 28 in copper, TiN and AuAl₂, and in an earlier test by 38 in VN."}, "notes": ["The spectrum is that of independent particles, without local fields or spin–orbit coupling. The free electrons' damping isn't calculated, but taken as 0.1 eV. The transitions between bands are smeared by 0.1 eV, and their lifetimes, which would smooth peaks and dips, are left out.", "A reflectance is a flat surface's at normal incidence, and the colour is that of its mirror reflection in daylight. They and ε are means over polarisations. The film is free-standing and has that mean ε, and the sunlight is AM1.5G. The sphere is far smaller than the wavelength, and a value for a range is a mean over photon energy. The dip is the lowest clear local minimum from 390 to 750 nm, and its place is only rough.", "r²SCAN puts the filled d bands of Ag too high, so any transitions from them begin too low, in a true metal by some tenths of an eV.", "The lowest plasmon is taken as the first energy at which ε₁ rises through zero with an ε₂ under 2, or under 5 if that zero is sharp. The strongest peak of energy loss can lie far higher. Over 8 eV ε₁ often grazes zero, so the plasmon can be many eV wide, and another zero could have counted. Its energy hasn't been tested against measurement."], "structure": {"cell": {"a": 3.165, "c": 9.381}, "sites": [["Ag", "1a", 0, 0, 0], ["Ag", "2g", 0, 0, 0.3313], ["Zn", "2h", 0.5, 0.5, 0.1631], ["Al", "1d", 0.5, 0.5, 0.5]], "relaxed_in": "r²SCAN", "starting_structure": "a calculated one from the Alexandria database"}, "values": {"unscreened_plasma_energy_of_free_electrons_eV": 8.36, "least_unscreened_plasma_energy_over_polarisations_eV": 7.99, "polarisation_of_plasmon_and_onset": "none, as they are those of the mean ε", "lowest_plasmon_eV": 11.41, "interband_onset_eV": null, "reflectance_percent": {"450 nm": 67, "550 nm": 64, "633 nm": 62, "650 nm": 62}, "permittivity_at_633_nm": {"ε1": -7.3, "ε2": 21}, "dip_in_reflectance": {"wavelength_nm": 710, "reflectance_percent": 60}, "interband_ε2": {"0.5 eV": 39, "0.75 eV": 15, "1 eV": 9.0, "1.25 eV": 5.2, "1.5 eV": 8.9, "2 eV": 20, "3 eV": 13, "5 eV": 2.4}, "plasmonic_quality_−ε1/ε2_at_633_nm": 0.35, "colour_CIELAB": {"L*": 84, "a*": -1, "b*": -3, "C*": 3}, "sunlight_absorbed_by_an_opaque_piece_percent": 25, "daylight_through_a_10_nm_film_percent": 20, "width_of_hyperbolic_range_eV": 0.0, "absorption_of_a_small_sphere_in_water_um2_per_um3": {"400 to 700 nm": 13, "700 to 1350 nm": 4.3}, "mean_interband_ε2_from_800_to_2500_nm": 13}, "ground_state": {"method": "r²SCAN", "program": "dft", "energy_above_hull_meV_per_atom": 29, "magnetic_order": "none"}, "notes_on_the_results": {"notes": ["The free electrons' plasma energy is 8.36 eV (8.5 across c and 8.0 along c). The mean ε₁ first rises through zero at 7.27 eV, but with an ε₂ of 2.4 that is too damped to count as a plasmon. With such a loss a zero counts only if its width is under a fifth of its energy, and this one's width is 6.23 eV. The lowest zero that is sharp, or has little loss, is the plasmon at 11.41 eV.", "Up to 8 eV, the mean ε₂ of the transitions between bands has a local peak of 20 at 2.2 eV. It is already over 1 at 0.3 eV, the lowest energy that is looked at, so no onset is given. A clear window, in which it stays under 1 just above the plasmon, is looked for only where the plasmon lies under 5 eV.", "The absorption of a small sphere of it in water has no strong, clear peak between 0.5 and 5 eV, but rises to 213 μm² per μm³ by 5 eV. The sphere's plasmon needs ε₁ near −3.5 and a small ε₂.", "From 7.90 eV to 8 eV, the highest that is looked at, ε₁ is negative for one polarisation and positive for another. But to count as hyperbolic it has to be larger in size than ε₂ in both, and no such range is 0.05 eV wide. Within that stretch it comes nearest at 7.99 eV, where ε is −0.05 + 2.8i across c and 0.14 + 2.9i along c."]}, "run_times": {"this_property": ["r²SCAN single point with independent-particle optics (6 atoms, 588 k-points, 147-point k-mesh for the optics, 72 bands, k·p interpolation between the k-points): 36 s on 4 vCPUs (AMD EPYC)."]}}